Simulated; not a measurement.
{"film": "amorphous In–Ga–Zn oxide (In:Ga:Zn = 1:4:1)", "defect": "two H in an oxygen vacancy", "series": "Pairs of H in oxygen vacancies in amorphous In–Ga–Zn oxide (In:Ga:Zn = 1:4:1), from site to site", "method": "Plane-wave PAW DFT in our DFT code, at the one k-point (¼, ¼, ¼) and at the film's own fixed lattice. r²SCAN found the structures, with the middle of a smooth cutoff at 330 eV in the searches and then at 540 eV. HSE06, DD-PBE0 and HISS are single points at those structures, at 510 eV. DD-PBE0 has 1/ε∞ = 0.294 of exact exchange, by the film's calculated ε∞, and HISS is a double range-separated hybrid. An even number of electrons was relaxed without spin, and then tested for a lower magnetic state in r²SCAN, but in the hybrids only at saddles with a narrow gap. \"HSE06, relaxed\" is no single point, but has each structure converged again in HSE06. At each charge DFT relaxed starting structures about the site, and for a full shell that stayed there a learned potential proposed more. The lowest form at the site was taken, which needn't be the lowest in the cell. Where hops were searched, it then settled, step by step, into any lower minimum that it reaches with its electrons kept, either over less than 0.2 eV or, if that minimum is no hop away, by a way no higher than its lowest hop. Values are for the settled form unless they say otherwise. At charge 0 only forms with both H on metals were searched, and others may lie lower. At +2, which was searched less widely, the pair is H₂, or one H on metal with a hydroxyl near it. A formation energy has the Fermi level at the conduction edge, counts O from ½O₂ and H from ½H₂ at rest, and has Kumagai and Oba's correction for a charge's images. A level (q/q′) is the Fermi level at which those charges tie. Levels are counted from the same method's conduction edge in the perfect cell, with its atoms at rest, so a negative one is in the gap and a positive one in the band. That edge is at Γ, from a 2×2×2 mesh. Electrons that spread over more than a quarter of the atoms are the band's, and give no value. Atoms' shares and charges, lengths and harmonic wavenumbers are r²SCAN's. A free energy adds the ideal gas and three modes for each atom that comes or goes, and no other change in the film's vibrations or edges. To see whether the glass itself had relaxed, each full shell's form was undone, with any missing O put back in the best of up to 25 holes. A form one hop away wasn't, and may include such a gain. It's the end of one of the lowest few hops, and others may end lower. In, Ga and Zn count as bonded to O within 2.65, 2.35 and 2.5 Å, and to H within 2.45, 2.2 and 2.25. A bond to O is broken or made if it passes that by 0.15 Å on both sides. Coordinates are in Å from the O, the vacant site, the H or the middle of two H.", "film's_making": "The film is modelled by 8 cubic, periodic and stoichiometric cells of 174 atoms, with no surface and no hydrogen of their own. A learned potential cooled each from a melt, at 10 K/ps from 1,900 to 700 K, at no pressure. r²SCAN relaxed the cells to zero pressure, though a cube keeps a shear stress of about 1 GPa, and aged them: it put a vacancy (neutral, and +2) or a proton at each O, or a hydride beside each metal atom, relaxed, undid that and relaxed again, and kept any form that was over 0.04 eV lower with no O–O or metal–metal bond. A wider search can still find lower ones. A sputtered or ALD film isn't made so, and its structure may differ.", "known_errors": "At 34 sites r²SCAN's search was repeated with twice the effort and another seed. Of their 60 forms, 49 kept their energy within 0.05 eV. Seven came out lower, by up to 0.4 eV (about 30% of r²SCAN's gap), and four higher, by up to 0.75. Forms in five compositions were relaxed again in cells eight times as large, in r²SCAN at the lower cutoff and with no new search. Some bare vacancies then gave their electrons to the band, and fell by 0.4 to 1.5 eV (30% of r²SCAN's gap or more), so the small cell can hold forms that a film wouldn't. They were all three neutral ones whose filled level lay within 0.3 eV of the conduction edge, three of 13 from there to 0.7, and seven of nine at +1 within 0.6, but none of 13 deeper forms. With electrons kept at the defect, 39 levels moved by 0.05 eV (root mean square; 4% of that gap), and 81 formation energies by 0.06, but 20 others, in which more than five atoms move over 0.5 Å, by 0.18 (15%). At the same structures, 16 r²SCAN levels differed in VASP by 0.04 eV, and 40 formation energies by 0.07 (root mean squares; 3 and 5% of the gap). From each method's conduction edge, 29 levels lay on average 0.57 eV higher in r²SCAN than in the RPA with G₀W₀'s edge, and 0.40 higher in HSE06 (19 and 14% of G₀W₀'s gap). DD-PBE0's and HISS's differed from the RPA's by 2 and 5% of it (root mean squares), though their gaps are 17% wider.", "lab_check": "We found no measured thermodynamic level or formation energy of this defect in an amorphous film, so those and their trends with composition are unchecked. HSE06's gap of amorphous InGaZnO₄ is 21% under measured ones, and DD-PBE0's and HISS's are 8 to 9% over.", "cell": {"atoms": "In12 Ga48 Zn12 O102", "side_Å": 12.86, "film's_density_g/cm³": 5.53}, "site": "cell 5, site 133 (Ga3Zn), an O that was chosen at random, apart from its cell's others", "that_O_in_the_perfect_film": {"its_metals_(and_how_many_O_each_has)": "Ga at 1.85 Å (4 O), Ga at 1.90 Å (5 O), Ga at 2.13 Å (5 O), Zn at 2.20 Å (5 O)", "Bader_charge_e": -1.32, "electron's_potential_energy_over_the_mean_at_O_eV": 0.06}, "cell's_gap_eV": {"r²SCAN": 1.69, "HSE06": 2.87, "DD-PBE0": 4.02, "HISS": 3.81, "HSE06, relaxed": 2.9}, "calculated_static_permittivity_in_the_correction": 11.9, "charges": [{"charge": "+2", "starting_structures": "31", "hydrogen_is": "one H on metal and a hydroxyl", "hydrogen": [{"nearest_O_Å": 2.503, "its_metals": "Ga at 1.63 Å (3 O), Ga at 1.82 Å (4 O)", "other_H_Å": 2.905, "Bader_charge_e": -0.47}, {"nearest_O_Å": 0.989, "next_O_Å": 1.63, "between_those_O_Å": 2.6, "nearest_O's_metals": "Ga at 1.85 Å (5 O), Zn at 1.94 Å (4 O)", "other_H_Å": 2.905, "Bader_charge_e": 0.64}], "from_the_chosen_site_Å": 1.48, "film's_change": {"furthest_move": "Zn by 0.88 Å", "move_over_0.5_Å": "2 Zn and 1 O", "bonds_broken": "3 Zn–O", "bonds_made": "3 Zn–O"}, "atoms_within_3.5_Å_xyz": "H -0.22 1.33 -0.54; H 0.22 -1.33 0.54; O 0.94 -0.12 1.36; Ga -0.55 1.06 1.23; O -0.34 -1.89 -0.06; Ga 0.97 1.72 -1.59; O -2.40 0.73 0.54; Ga 2.61 -0.09 0.47; O 2.32 0.50 -1.27; O -1.09 0.44 2.91; Zn 0.26 -2.68 -1.72; Zn 0.22 -1.02 3.08; Zn -1.30 0.17 -3.03; O -0.17 2.81 1.72; O 0.66 0.83 -3.21; Ga -2.70 2.05 -0.75", "H's_wavenumbers_cm⁻¹": [3153, 1737, 1113, 890, 771, 685], "formation_energy_eV": {"r²SCAN": 2.49, "HSE06": 2.74, "DD-PBE0": 3.71, "HISS": 3.67, "HSE06, relaxed": 2.8}, "of_which_the_images'_correction_in_r²SCAN_eV": 0.44, "to_add_for_a_free_energy_eV": {"for its O, against 0.2 bar of O₂": {"100 °C": -0.4}, "for its H, against 0.05 bar of H₂": {"100 °C": 0.75}, "note": "Those two gases can't be in equilibrium together. In H₂, water sets a far lower potential for O, which wasn't calculated."}}, {"charge": "+1", "starting_structures": "2, of which 1 gave electrons to the conduction band", "hydrogen_is": "two H on metals", "hydrogen": [{"nearest_O_Å": 2.55, "its_metals": "Ga at 1.62 Å (3 O), Ga at 1.81 Å (4 O)", "other_H_Å": 2.25, "Bader_charge_e": -0.46}, {"nearest_O_Å": 2.326, "its_metals": "Zn at 1.77 Å (5 O)", "other_H_Å": 2.25, "Bader_charge_e": -0.06}], "from_the_chosen_site_Å": 0.71, "film's_change": {"furthest_move": "Zn by 0.35 Å"}, "formation_energy_eV": {"r²SCAN": 5.47, "HSE06": 5.8, "DD-PBE0": 6.34, "HISS": 6.51}, "of_which_the_images'_correction_in_r²SCAN_eV": 0.12}, {"charge": "0", "starting_structures": "39", "hydrogen_is": "two H on metals", "hydrogen": [{"nearest_O_Å": 2.491, "its_metals": "Ga at 1.62 Å (3 O), Ga at 1.79 Å (4 O)", "other_H_Å": 3.258, "Bader_charge_e": -0.47}, {"nearest_O_Å": 2.463, "its_metals": "Ga at 1.66 Å (5 O), Zn at 1.86 Å (5 O)", "other_H_Å": 3.258, "Bader_charge_e": -0.46}], "from_the_chosen_site_Å": 1.32, "film's_change": {"furthest_move": "O by 0.56 Å", "move_over_0.5_Å": "1 O and 1 Zn", "bonds_made": "1 Zn–O"}, "atoms_within_3.5_Å_xyz": "H 1.16 1.00 0.55; H -1.16 -1.00 -0.55; Zn -0.09 -0.25 -1.87; O -1.03 0.50 1.62; Ga -1.32 1.73 0.28; O -0.76 1.47 -1.46; Ga 0.89 0.73 2.30; Ga 2.31 1.41 -0.52; O 1.03 -2.25 1.36; O 0.52 -2.15 -1.94; O 2.01 0.52 -2.12; Ga -1.52 -2.40 -1.37; Zn 1.68 -2.82 -0.38; Ga -2.07 -0.86 2.45; O -0.33 3.31 0.56", "H's_wavenumbers_cm⁻¹": [1790, 1529, 1119, 907, 778, 658], "formation_energy_eV": {"r²SCAN": 4.46, "HSE06": 4.37, "DD-PBE0": 4.41, "HISS": 4.65, "HSE06, relaxed": 4.37}, "a_lower_form_one_hop_away": {"hop": "from two H on metals to one H on metal and a hydroxyl", "barrier_in_r²SCAN_eV": 1.48, "formation_energy_eV": {"r²SCAN": 3.85, "HSE06": 3.67, "DD-PBE0": 3.74, "HISS": 4.05, "HSE06, relaxed": 3.67}}, "to_add_for_a_free_energy_eV": {"for its O, against 0.2 bar of O₂": {"100 °C": -0.4}, "for its H, against 0.05 bar of H₂": {"100 °C": 0.65}, "note": "Those two gases can't be in equilibrium together. In H₂, water sets a far lower potential for O, which wasn't calculated."}}], "level_(+2/0)_from_the_conduction_edge_eV": {"r²SCAN": 0.99, "HSE06": 0.82, "DD-PBE0": 0.35, "HISS": 0.49, "HSE06, relaxed": 0.79}, "that_level_with_the_lower_forms_one_hop_away_eV": {"r²SCAN": 0.68, "HSE06": 0.47, "DD-PBE0": 0.01, "HISS": 0.19, "HSE06, relaxed": 0.44}, "stable_charge_at_the_conduction_edge,_before_any_hop": {"r²SCAN": "+2", "HSE06": "+2", "DD-PBE0": "+2", "HISS": "+2", "HSE06, relaxed": "+2"}, "those_methods_agree_on_it": true, "formation_energy_of_this_site's_vacancy_with_no_H,_before_any_settling_elsewhere,_by_charge_eV": {"+2": {"r²SCAN": 3.72, "HSE06": 3.95, "DD-PBE0": 5.0, "HISS": 5.13, "HSE06, relaxed": 3.99}, "0": {"r²SCAN": 3.93, "HSE06": 3.77, "DD-PBE0": 3.88, "HISS": 4.24, "HSE06, relaxed": 3.77}}, "energy_of_filling_it_from_H₂,_for_each_H,_with_electrons_at_the_conduction_edge_eV": {"from charge 0 to 0": {"r²SCAN": 0.27, "HSE06": 0.3, "DD-PBE0": 0.27, "HISS": 0.21, "HSE06, relaxed": 0.3}, "from charge +2 to 0": {"r²SCAN": 0.37, "HSE06": 0.21, "DD-PBE0": -0.29, "HISS": -0.24, "HSE06, relaxed": 0.19}}, "notes": ["At charge +1, in relaxed HSE06, the electrons lie in the conduction band, so there is no value.", "At charge +1, the program warns of gap_may_close in relaxed HSE06.", "At charge +1, relaxing in HSE06 led to another structure, with a move of 2.5 Å, so that has no value."], "note_on_the_runs": "A run of rough relaxations has up to four, with the time of all and the steps of the longest.", "run_times": ["rough r²SCAN relaxations of a search, in our DFT code, 23 runs (174 to 175 atoms): 72 to 1,272 s each on 4 vCPUs (AMD EPYC, Intel Xeon).", "relaxations with a learned potential, and not DFT, 2 runs (175 atoms): 4 to 6 s each on one shared H100.", "r²SCAN relaxation and single point, in our DFT code, 4 runs (174 to 175 atoms): 364 to 711 s each on 8 vCPUs (Intel Xeon).", "single points in HSE06, DD-PBE0, HISS, with the search for lower states, in our DFT code, 4 runs (174 to 175 atoms): 41 to 84 s each on one H100.", "HSE06 relaxation and single point, in our DFT code, 4 runs (174 to 175 atoms): 23 to 73 s each on one H100.", "r²SCAN force constants by finite differences, in our DFT code, 3 runs (174 to 175 atoms): 350 to 1,436 s each on 8 vCPUs (AMD EPYC, Intel Xeon).", "the molecule O₂ in each method, in our DFT code (2 atoms): 68 s on one H200.", "the molecule H₂ in each method, in our DFT code (2 atoms): 68 s on one H200.", "single points in r²SCAN, HSE06, DD-PBE0, HISS, with the search for lower states, in our DFT code (174 atoms): 129 s on one H100.", "single points in HSE06, with the search for lower states, in our DFT code (174 atoms): 39 s on one H100."]}